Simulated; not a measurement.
{"series": "A radical breaks one of a surface atom's bonds (the etchant: Br; the surface: Ge(100)-(2×1), with one H on each dimer atom; the site: 1; the atom's end groups at first: Br; the atom that the radical attacks: the reacting one; the kind of bond: one to the solid; the earlier steps' gas: HBr)", "what_changes": "the number of earlier steps on that atom, and where an atom has unlike bonds the one that breaks", "about": "These values are gathered from the members' own records, and the series may have further members that aren't given here. A pair of members is compared in the methods that have both. The methods disagree on it if two put it in opposite orders, each by more than any stated margin, and it's otherwise too close to tell if one is within that margin. Signs are counted likewise. A percentage is null where the mean size is within the margin. Agreement between methods doesn't show that they're right.", "quantities": [{"quantity": "the reaction energy, in eV", "methods_and_checks": [{"for": ["0, (*Ge)₂(*GeH)GeBr, bond to *GeH (a dimer bond)", "1, (*Ge)₂GeBr₂, bond to *Ge (a back bond)"], "about": "Plane-wave PAW DFT on slabs in the DFT code, with no zero-point terms. A learned potential proposed the structures, r²SCAN+rVV10 converged them, and any other method is a single point on those. For five abstractions of H from silanes and germane by H or Br atoms in the gas, whose measured activation energies are 0.03 to 0.22 eV, r²SCAN+rVV10 and HSE06-D3(BJ) gave no barrier, and CCSD(T) on r²SCAN+rVV10's paths was 67% too low, so all missed our mark. The highest step of one atom's removal didn't predict the measured activation energies of eight whole etches of Si and SiO₂, and missed our mark. Three of those, all by halogens or their atoms, had a stage for which no path to a stable product was found, and the other five were off by 0.8 eV on average (about 80%). RPBE has no dispersion term, so can put a state that dispersion binds, as it does a large adsorbed molecule, far too high. The methods' agreement is therefore also counted without it. A value “on a cluster” is a hybrid's on the slab, corrected to the named method on a cluster that is cut from it, and so isn't independent of that hybrid's."}, {"for": ["2, (*Ge)GeBr₃, bond to *Ge (a back bond)"], "about": "Plane-wave PAW DFT on slabs in the DFT code, with no zero-point terms. A learned potential proposed the structures, r²SCAN+rVV10 converged them, and any other method is a single point on those. For five abstractions of H from silanes and germane by H or Br atoms in the gas, whose measured activation energies are 0.03 to 0.22 eV, r²SCAN+rVV10 and HSE06-D3(BJ) gave no barrier, and CCSD(T) on r²SCAN+rVV10's paths was 67% too low, so all missed our mark. The highest step of one atom's removal didn't predict the measured activation energies of eight whole etches of Si and SiO₂, and missed our mark. Three of those, all by halogens or their atoms, had a stage for which no path to a stable product was found, and the other five were off by 0.8 eV on average (about 80%). RPBE has no dispersion term, so can put a state that dispersion binds, as it does a large adsorbed molecule, far too high. The methods' agreement is therefore also counted without it."}], "members": [{"member": "0, (*Ge)₂(*GeH)GeBr, bond to *GeH (a dimer bond)", "note": "Its own record lists a doubt. One of its states has partly filled levels, and so no true spin state.", "r²SCAN+rVV10": -1.32, "HSE06-D3(BJ)": -1.3, "rev-vdW-DF2": -1.32, "RPBE": -0.69, "ωB97M-V on a cluster": -1.18}, {"member": "1, (*Ge)₂GeBr₂, bond to *Ge (a back bond)", "note": "Its own record lists a doubt. One of its states has partly filled levels, and so no true spin state.", "r²SCAN+rVV10": -1.34, "HSE06-D3(BJ)": -1.26, "rev-vdW-DF2": -1.42, "RPBE": -1.07, "ωB97M-V on a cluster": -1.17}, {"member": "2, (*Ge)GeBr₃, bond to *Ge (a back bond)", "note": "Its own record lists a doubt. A search for the etchant's first reaction there has a record of its own. One of its states has partly filled levels, and so no true spin state. Earlier steps left its group in a pit, and the value includes the relief of any strain there.", "r²SCAN+rVV10": -0.97, "HSE06-D3(BJ)": -0.58, "rev-vdW-DF2": -1.15, "RPBE": -2.13}], "agreement": {"margin": 0.03, "all methods but RPBE and ωB97M-V on a cluster": {"on_each_member's_sign": {"agree": 3, "disagree": 0}, "on_each_pair's_order": {"agree": 2, "disagree": 1}}, "all methods": {"on_each_member's_sign": {"agree": 3, "disagree": 0}, "on_each_pair's_order": {"agree": 0, "disagree": 3}}, "HSE06-D3(BJ) against r²SCAN+rVV10": {"on_each_member's_sign": {"agree": 3, "disagree": 0}, "on_each_pair's_order": {"agree": 2, "disagree": 0, "too_close_to_tell": 1}, "mean_difference": 0.163, "mean_absolute_difference_as_percent_of_the_mean_size": 13.5, "mean_absolute_difference_in_changes_between_members_as_percent_of_their_mean_size": 100.0}, "rev-vdW-DF2 against r²SCAN+rVV10": {"on_each_member's_sign": {"agree": 3, "disagree": 0}, "on_each_pair's_order": {"agree": 2, "disagree": 0, "too_close_to_tell": 1}, "mean_difference": -0.0867, "mean_absolute_difference_as_percent_of_the_mean_size": 7.2, "mean_absolute_difference_in_changes_between_members_as_percent_of_their_mean_size": 48.6}, "RPBE against r²SCAN+rVV10": {"on_each_member's_sign": {"agree": 3, "disagree": 0}, "on_each_pair's_order": {"agree": 0, "disagree": 2, "too_close_to_tell": 1}, "mean_difference": -0.0867, "mean_absolute_difference_as_percent_of_the_mean_size": 56.7, "mean_absolute_difference_in_changes_between_members_as_percent_of_their_mean_size": 483.8}, "ωB97M-V on a cluster against r²SCAN+rVV10": {"on_each_member's_sign": {"agree": 2, "disagree": 0}, "on_each_pair's_order": {"agree": 0, "disagree": 0, "too_close_to_tell": 1}, "mean_difference": 0.155, "mean_absolute_difference_as_percent_of_the_mean_size": 11.7, "mean_absolute_difference_in_changes_between_members_as_percent_of_their_mean_size": null}}}]}